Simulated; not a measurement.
{"formula": "La5AcN6", "space_group": "C2/m", "property": "spin–orbit splittings at the band edges", "method": {"name": "r²SCAN with spin–orbit coupling", "program": "dft", "known_error": "In our tests on 11 semiconductors with no atom heavier than tellurium, r²SCAN's split-off energies were typically 5% under the measured ones (in Carrier and Wei, arXiv:cond-mat/0403409), while its gaps are usually too narrow, and its spin splittings have had only one test against measurement (Sakano et al., arXiv:1205.3005)."}, "notes": ["The bands, and so the gap, were made self-consistent with spin–orbit coupling, with no atom moved.", "The remaining notes are on the crystal's structure and ground state.", "With spin–orbit coupling a gap in r²SCAN is usually too narrow, so it needn't be nearer the real one than the gap without."], "caution": "The crystal's structure or ground state is in some doubt; see the notes after the results.", "values": {"r²SCAN_gap_without_the_coupling_eV": 0.15, "r²SCAN_gap_with_the_coupling_eV": 0.0}, "structure": {"cell": {"a": 6.546, "b": 11.34, "c": 6.542, "beta": 109.46}, "sites": [["La", "2a", 0, 0, 0], ["La", "4g", 0, 0.331, 0], ["La", "4h", 0, 0.1661, 0.5], ["Ac", "2d", 0, 0.5, 0.5], ["N", "4i", 0.242, 0, 0.7519], ["N", "8j", 0.2448, 0.1706, 0.2469]], "relaxed_in": "r²SCAN", "starting_structure": "a calculated one from the Alexandria database"}, "ground_state": {"method": "r²SCAN", "program": "dft", "energy_above_hull_meV_per_atom": 17, "magnetic_order": "none"}, "notes_on_the_results": {"notes": ["With the coupling any gap is under 0.05 eV in this functional, so there are no band edges to tell of.", "HSE06 with the coupling keeps a gap, of 0.56 eV.", "The remaining notes are on the crystal's structure and ground state.", "In r²SCAN, a gap as narrow as this crystal's is often half the real one, or less."]}, "run_times": {"this_property": ["r²SCAN+SOC single point with band energies (12 atoms, 4×4×4 k-mesh, with a search for the band edges over many further k-points): 4.8 min on 16 vCPUs (Intel Xeon)."]}}